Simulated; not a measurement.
{"formula": "Ba2Y3Si2O8F5", "space_group": "Pba2", "property": "orbital make-up of the electronic states", "method": {"name": "r²SCAN, with Löwdin's projections of the states", "program": "our DFT code", "known_error": "In our tests on 61 crystals, our DFT code and VASP agreed within 0.05 eV on a centre and 1 point on a share nine times in ten, but another choice of orbitals often changes a share by 10 to 60% of itself, and typically moves a centre by 0.1 eV, or by 0.3 for an early metal's d and 0.7 for a metal's p."}, "notes": ["Our DFT code projects the states on free atoms' orbitals, made orthogonal by Löwdin's method, and our own script averages over energy, so counts and shares are approximate.", "A shell's centre is the mean energy of the middle 80% of its filled states, over all its element's atoms, and its marks are the means around their 10% and 90% points. Its count includes its share of the bonds, so a formally empty shell has one too.", "What a shell has below the lowest energy that is counted, as in the 2s bands of N, O and F, is left out, so its count can be short.", "Energies are from the valence-band top, and states are counted down to −12 eV, or −17 for Ba 5p. A shell may have gaps between its marks, so its centre is a mean and needn't be a level. Weight in a distant band can pull a mark far out, and the centre too.", "The shares of the highest filled and the lowest empty state are means over any states that are degenerate with them. Those within 0.3 eV can differ, since a flatter band nearby can outweigh that state.", "The empty d shell of Ba is projected on for the shares, and not for the counts.", "The d shells of Ba and Y are wide enough to take in part of the neighbours' states, so their weight in the filled states can be too high.", "These states are calculated without spin–orbit coupling, which would split Ba 5p.", "The remaining notes are on the crystal's structure and ground state.", "The gap in r²SCAN is typically 20 to 30% too narrow, by our tests."], "caution": "Some of these results are doubtful; see the notes after them.", "values": {"filled_shells": {"Ba 5p": {"electrons_per_atom": 5.9, "centre_eV": -10.11, "lower_mark_eV": -10.2, "upper_mark_eV": -9.0}, "Y 4d": {"electrons_per_atom": 1.1, "centre_eV": -3.25, "lower_mark_eV": -4.7, "upper_mark_eV": -1.1}, "Si 3p": {"electrons_per_atom": 0.9, "centre_eV": -3.52, "lower_mark_eV": -4.3, "upper_mark_eV": -2.0}, "O 2p": {"electrons_per_atom": 5.1, "centre_eV": -1.95, "lower_mark_eV": -4.5, "upper_mark_eV": -0.4}, "F 2p": {"electrons_per_atom": 5.6, "centre_eV": -3.31, "lower_mark_eV": -4.2, "upper_mark_eV": -2.3}}, "shares_within_0.3_eV_of_the_valence_band_top_percent": {"O 2p": 93, "Ba 5d": 2, "F 2p": 1, "Y 4d": 1, "the rest": 2}, "shares_within_0.3_eV_of_the_conduction_band_bottom_percent": {"Y 4d": 14, "Ba 5d": 11, "O 2p": 3, "Si 3p": 1, "F 2p": 1, "the rest": 69}, "shares_of_the_highest_filled_state_percent": {"O 2p": 94, "Ba 5d": 2, "Y 4d": 2, "F 2p": 1, "the rest": 1}, "shares_of_the_lowest_empty_state_percent": {"Y 4d": 10, "Ba 5d": 8, "O 2p": 2, "Si 3p": 1, "F 2p": 1, "the rest": 78}}, "structure": {"cell": {"a": 8.874, "b": 12.647, "c": 5.095}, "sites": [["Ba", "4c", 0.1414, 0.2945, 0], ["Y", "2a", 0, 0, 0.0042], ["Y", "4c", 0.1781, 0.5609, 0.444], ["Si", "4c", 0.0766, 0.8429, 0.4386], ["O", "4c", 0.0825, 0.8581, 0.7536], ["O", "4c", 0.0885, 0.1264, 0.3176], ["O", "4c", 0.1222, 0.7259, 0.3339], ["O", "4c", 0.1873, 0.9259, 0.2804], ["F", "2b", 0, 0.5, 0.1551], ["F", "4c", 0.0622, 0.4102, 0.6093], ["F", "4c", 0.2273, 0.0779, 0.8436]], "relaxed_in": "r²SCAN", "starting_structure": "a measured one from the Crystallography Open Database"}, "ground_state": {"method": "r²SCAN", "program": "our DFT code", "energy_above_hull_meV_per_atom": 3, "magnetic_order": "none"}, "notes_on_the_results": {"notes": ["The highest energy at which Ba 5p holds most of the states is −10.01 eV, and the next band begins 4.15 eV above that.", "The rest of the states lies in shells that aren't named, such as most elements' outer s, or in no orbital, as between the atoms. At the conduction-band bottom it is so large that the named shells are a poor description. Most metals' empty p shells aren't projected on, so their neighbours' counts and shares take in part of that weight."]}, "run_times": {"this_property": ["Our DFT code, r²SCAN single point with density of states, 2 runs (40 atoms, 45 k-points, 385-point k-mesh for the density of states): 2.9 to 5.0 min each on 16 vCPUs.", "Of these, the runs added for the analysis of the shells (methods run: r²SCAN) used 46 vCPU-minutes.", "Of these, the runs added for the analysis of the band edges (methods run: r²SCAN) used 79 vCPU-minutes.", "A calculation may also rest on runs that weren't added for it."]}}